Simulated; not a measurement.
{"formula": "InNbO4", "space_group": "P2/c", "property": "point defect", "of": {"defect": "interstitial In"}, "method": {"name": "HSE06 supercell at one k-point, with the atoms relaxed from where r²SCAN left them after a search in PBEsol, and corrected for its size, with r²SCAN's changes of energy in a larger supercell of 240 atoms", "program": "VASP 6.6.1, with our DFT code for the band gap and the permittivities, and pydefect 0.10.1 for the correction", "known_error": "This sort of defect wasn't checked systematically, but donors' levels deeper than 0.1 eV were 0.3 eV from measured ones on average, and anion vacancies' 0.5 eV; those tests had no larger supercell and no relaxation in the hybrid."}, "notes": ["Charges from +3 to +1 were calculated, in a supercell of 96 atoms whose images lie 11.3 Å apart. There, at one mean-value k-point, away from Γ, VASP relaxed 17 defect structures with PBEsol, and then, with r²SCAN, the best at each charge that the defect held. A relaxation stops, often at its first step in the second functional, once it is predicted to gain under 4 meV more in the first or 8 meV in the second, and that gain is counted. One that runs out of steps may have up to 50 meV left. The size correction (after Kumagai and Oba) uses a static permittivity of 16 to 26 by axis.", "Each charge's spin was chosen at a k-point that splits degenerate levels, and in PBEsol unless another came close there, so a higher one may be the true one. Only its likeliest places were calculated, so a lower one may have been missed. Only the nearest neighbours are listed, so longer bonds may be left out.", "In such a compound of Nb, HSE06's gap may be too wide as well as too narrow, and the levels' depths err with it.", "The remaining notes are on the crystal's structure and ground state.", "In a wide-gap oxide of Ti, V, Nb, Ta, Mo or W, the gap in r²SCAN is typically 0 to 15% below the measured edge of absorption, by our tests."], "caution": "Some of these results are doubtful; see the notes after them.", "values": {"host_band_gap_eV": 4.87, "stable_charges": null, "transition_levels": [{"charges": "+3/+2", "above_valence_band_eV": 3.7, "below_conduction_band_eV": 1.17}, {"charges": "+2/+1", "above_valence_band_eV": 3.96, "below_conduction_band_eV": 0.92}, {"charges": "+1/0", "above_valence_band_eV": null, "below_conduction_band_eV": null}], "capture_of_a_carrier": {"charge_before": 2, "captures": "hole", "zero_phonon_line_eV": 3.7, "relaxation_energy_eV": 0.95, "mean_phonon_energy_meV": 79, "huang_rhys_factor": 12.1, "classical_barrier_to_nonradiative_capture_eV": 1.99, "emission_peak_if_radiative_eV": 2.75, "emission_width_at_300_K_eV": 0.68}}, "structure": {"cell": {"a": 4.858, "b": 5.798, "c": 5.153, "beta": 91.02}, "sites": [["In", "2e", 0, 0.1811, 0.25], ["Nb", "2f", 0.5, 0.6782, 0.25], ["O", "4g", 0.2403, 0.1188, 0.5985], ["O", "4g", 0.2851, 0.3974, 0.0615]], "relaxed_in": "r²SCAN", "starting_structure": "a measured one from the Crystallography Open Database"}, "ground_state": {"method": "r²SCAN", "program": "our DFT code", "energy_above_hull_meV_per_atom": 0, "magnetic_order": "none"}, "notes_on_the_results": {"notes": ["VASP then relaxed the perfect cell and three of the defect's structures in HSE06, on the same lattice. The perfect cell's atoms moved by up to 0.02 Å, which gained 0.12 eV, and the defect's structures were given the same moves beforehand. The valence-band top is the perfect cell's highest level, moved by r²SCAN's step from its k-point to the true top. The gap of 4.87 eV is HSE06's by our DFT code on r²SCAN's structure, plus the 0.07 eV by which relaxing widened it at the cell's k-point.", "The study in r²SCAN has these doubts. No charge more negative than +1 was calculated. The defect may rearrange again to take more carriers, so which of those are stable isn't known. The hybrid started only from its structures, so a level beside a charge of 0 isn't settled here either.", "With r²SCAN, VASP also relaxed the states that are stable or nearly so in a larger supercell, of 240 atoms whose images lie 15.5 Å apart, and corrected them likewise. That changed their energies by +0.09 eV at +3, +0.08 eV at +2 and −0.03 eV at +1. HSE06 wasn't run in that cell, and its energies at those charges are given the same changes.", "As the Fermi level rises through the gap, the defect's charge seems to go from +3 to +2, then +1, then 0. (+3/+2) lies 3.70 eV above the valence-band top and 1.17 eV below the conduction-band bottom. (+2/+1) lies 3.96 eV above the valence-band top and 0.92 eV below the conduction-band bottom. (+1/0) isn't settled: at a charge of 0, its electron might trap itself in so polar a crystal, and no distortion that would trap it was calculated. It isn't known whether the defect can turn negative.", "Counting from the valence-band top, the study from r²SCAN's energies, in HSE06's gap of 4.80 eV on r²SCAN's structure, has (+3/+1) at 3.81 eV; (+1/0) not settled. Not all of that study's levels are settled.", "At a charge of +3, it has 6 O at 2.07 to 2.15 Å. At a charge of +2, with one unpaired electron and 88% of the atoms' spin on one Nb, it has 6 O at 2.08 to 2.17 Å. At a charge of +1, it has 6 O at 2.14 to 2.36 Å and 1 In at 2.57 Å.", "The defect's own relaxation in HSE06 gained 0.04 eV at +3, 0.32 eV at +2 and 0.06 eV at +1.", "At a charge of +2 the defect can capture a hole from the valence-band top, which frees 3.70 eV. The atoms then move, by 1.8 amu^½ Å in mass-weighted distance, and give 0.95 eV to phonons, so the emission peaks at 2.75 eV. Of that relaxation, 0.29 eV is the correction for the cell's size, mostly for the ions' polarisation beyond it. The motion and its forces are only those within the cell. By the forces that set off that motion, the phonons' mean energy is 79 meV, and so the Huang–Rhys factor is 12. That makes the band 0.64 eV wide at half its height in the cold, and 0.68 eV at 300 K. The two states' parabolas cross 2.0 eV up, which is the classical barrier to capture without light. Any error in HSE06's gap passes into these energies. Stiff modes rule the phonons' mean energy, so the Huang–Rhys factor is a lower bound. In our one test, HSE06 put the emission of C in GaN 0.6 eV too low."]}, "run_times": {"this_property": ["Our DFT code, r²SCAN single point (12 atoms, 72 k-points): 4 s on 4 vCPUs (AMD EPYC 9R45).", "Our DFT code, HSE06 single point with band energies (12 atoms, 36 k-points, bands at 12 k-points): 70 s on 16 vCPUs (AMD EPYC).", "Our DFT code, r²SCAN single point with band energies (12 atoms, 128 k-points, bands at 4 k-points): 10 s on 4 vCPUs (AMD EPYC).", "Our DFT code, r²SCAN DFPT Γ-point phonons, permittivity and Born charges with their ground state (12 atoms, 72 k-points, further k-points of its own for the field's response): 79 s on 4 vCPUs (Intel Xeon Platinum 8375C).", "pydefect, finite-size charge corrections, 28 runs: 2 to 4 s each on 4 vCPUs, summing to 64 s.", "Its runs, timed or not, include those on the perfect crystal, and the semilocal search for the defect's structures."]}}